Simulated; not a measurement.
{"series": "Loss of Cl from GeCl3Z as a radical, in the gas", "what_changes": "the ligand Z, which stays", "about": "These values are gathered from the members' own records, and the series may have further members that aren't given here. A pair of members is compared in the methods that have both. The methods disagree on it if two put it in opposite orders, each by more than any stated margin, and it's otherwise too close to tell if one is within that margin. Signs are counted likewise. A percentage is null where the mean size is within the margin. Agreement between methods doesn't show that they're right.", "quantities": [{"quantity": "the reaction's enthalpy at 298 K, in kJ/mol", "methods_and_checks": ["Single points, in Gaussian bases, on PBE0-D3(BJ) structures, with shared vibrational and spin–orbit terms. CCSD(T) is in a triple-zeta basis, with MP2's correction to quadruple zeta. A member may never have been made. The check that follows covers only the members that are marked as within it. On 36 measured main-group bond enthalpies (nearly all to H, halogens or alkyls, and none of them to Ga or In), ωB97M-V is off by a mean of 10 kJ/mol (3.1%), and passes the marks that were set beforehand."], "members": [{"member": "GeCpCl3 (Z = Cp)", "note": "It's within the check.", "ωB97M-V": 384.0, "PBE0-D3(BJ)": 375.4, "r²SCAN-D4": 370.3, "ωB97M(2)": 389.7, "CCSD(T)": 385.6}, {"member": "GeMeCl3 (Z = Me)", "note": "It's within the check.", "ωB97M-V": 391.0, "PBE0-D3(BJ)": 387.0, "r²SCAN-D4": 384.4, "ωB97M(2)": 396.9, "CCSD(T)": 392.6}, {"member": "GeEtCl3 (Z = Et)", "note": "It's within the check.", "ωB97M-V": 390.1, "PBE0-D3(BJ)": 385.7, "r²SCAN-D4": 383.0, "ωB97M(2)": 395.9, "CCSD(T)": 391.5}, {"member": "Ge(CF3)Cl3 (Z = CF3, trifluoromethyl)", "note": "It's within the check.", "ωB97M-V": 379.0, "PBE0-D3(BJ)": 374.3, "r²SCAN-D4": 371.3, "ωB97M(2)": 385.8, "CCSD(T)": 382.4}, {"member": "Ge(SiH3)Cl3 (Z = SiH3, silyl)", "note": "It's within the check.", "ωB97M-V": 376.3, "PBE0-D3(BJ)": 372.1, "r²SCAN-D4": 369.9, "ωB97M(2)": 382.4, "CCSD(T)": 376.7}, {"member": "GeFCl3 (Z = F)", "note": "It's within the check.", "ωB97M-V": 374.6, "PBE0-D3(BJ)": 370.6, "r²SCAN-D4": 368.5, "ωB97M(2)": 381.6, "CCSD(T)": 380.3}, {"member": "GeCl4 (Z = Cl)", "note": "It's within the check.", "ωB97M-V": 367.5, "PBE0-D3(BJ)": 362.4, "r²SCAN-D4": 359.3, "ωB97M(2)": 374.8, "CCSD(T)": 371.3}, {"member": "GeCl3Br (Z = Br)", "note": "It's within the check.", "ωB97M-V": 362.7, "PBE0-D3(BJ)": 357.5, "r²SCAN-D4": 354.2, "ωB97M(2)": 370.2, "CCSD(T)": 366.6}, {"member": "GeCl3I (Z = I)", "note": "It's within the check.", "ωB97M-V": 356.0, "PBE0-D3(BJ)": 350.6, "r²SCAN-D4": 346.7, "ωB97M(2)": 363.7, "CCSD(T)": 359.0}, {"member": "GeCl3(NH2) (Z = NH2, amido)", "note": "It's within the check.", "ωB97M-V": 375.0, "PBE0-D3(BJ)": 369.5, "r²SCAN-D4": 364.6, "ωB97M(2)": 381.5, "CCSD(T)": 378.3}, {"member": "GeCl3(NMe2) (Z = NMe2, dimethylamido)", "note": "It's within the check.", "ωB97M-V": 368.8, "PBE0-D3(BJ)": 358.7, "r²SCAN-D4": 350.2, "ωB97M(2)": 375.1, "CCSD(T)": 372.4}, {"member": "GeCl3(NEtMe) (Z = NEtMe, ethylmethylamido)", "note": "It's within the check.", "ωB97M-V": 369.4, "PBE0-D3(BJ)": 359.3, "r²SCAN-D4": 350.2, "ωB97M(2)": 374.6, "CCSD(T)": 371.8}, {"member": "GeCl3(NEt2) (Z = NEt2, diethylamido)", "note": "It's within the check.", "ωB97M-V": 368.1, "PBE0-D3(BJ)": 358.5, "r²SCAN-D4": 349.7, "ωB97M(2)": 373.3, "CCSD(T)": 370.4}, {"member": "GeCl3(OH) (Z = OH, hydroxo)", "note": "It's within the check.", "ωB97M-V": 376.1, "PBE0-D3(BJ)": 371.7, "r²SCAN-D4": 368.4, "ωB97M(2)": 382.7, "CCSD(T)": 380.8}, {"member": "GeCl3(OMe) (Z = OMe, methoxo)", "note": "It's within the check.", "ωB97M-V": 377.8, "PBE0-D3(BJ)": 372.3, "r²SCAN-D4": 368.5, "ωB97M(2)": 384.4, "CCSD(T)": 382.5}, {"member": "GeCl3(OEt) (Z = OEt, ethoxo)", "note": "It's within the check.", "ωB97M-V": 377.5, "PBE0-D3(BJ)": 371.8, "r²SCAN-D4": 368.2, "ωB97M(2)": 384.6, "CCSD(T)": 382.4}, {"member": "GeCl3(OiPr) (Z = OiPr, isopropoxo)", "note": "It's within the check.", "ωB97M-V": 377.2, "PBE0-D3(BJ)": 371.2, "r²SCAN-D4": 367.2, "ωB97M(2)": 383.3, "CCSD(T)": 381.2}, {"member": "GeCl3(OtBu) (Z = OtBu, tert-butoxo)", "note": "It's within the check.", "ωB97M-V": 376.4, "PBE0-D3(BJ)": 370.3, "r²SCAN-D4": 366.3, "ωB97M(2)": 382.0, "CCSD(T)": 379.7}, {"member": "GeCl3(OSiH3) (Z = OSiH3, siloxo)", "note": "It's within the check.", "ωB97M-V": 377.5, "PBE0-D3(BJ)": 372.9, "r²SCAN-D4": 369.5, "ωB97M(2)": 383.7, "CCSD(T)": 381.7}, {"member": "GeCl3(acac) (Z = acac, acetylacetonato)", "note": "It's within the check.", "ωB97M-V": 335.4, "PBE0-D3(BJ)": 329.3, "r²SCAN-D4": 327.3, "ωB97M(2)": 344.3, "CCSD(T)": 339.2}, {"member": "GeCl3(Me-amd) (Z = Me-amd, N,N'-dimethylacetamidinato)", "note": "It's within the check.", "ωB97M-V": 366.2, "PBE0-D3(BJ)": 361.0, "r²SCAN-D4": 356.5, "ωB97M(2)": 372.9, "CCSD(T)": 368.2}], "agreement": {"margin": 4.0, "all methods": {"on_each_member's_sign": {"agree": 21, "disagree": 0}, "on_each_pair's_order": {"agree": 138, "disagree": 2, "too_close_to_tell": 70}}, "PBE0-D3(BJ) against ωB97M-V": {"on_each_member's_sign": {"agree": 21, "disagree": 0}, "on_each_pair's_order": {"agree": 144, "disagree": 0, "too_close_to_tell": 66}, "mean_difference": -5.93, "mean_absolute_difference_as_percent_of_the_mean_size": 1.6, "mean_absolute_difference_in_changes_between_members_as_percent_of_their_mean_size": 16.5}, "r²SCAN-D4 against ωB97M-V": {"on_each_member's_sign": {"agree": 21, "disagree": 0}, "on_each_pair's_order": {"agree": 138, "disagree": 1, "too_close_to_tell": 71}, "mean_difference": -10.1, "mean_absolute_difference_as_percent_of_the_mean_size": 2.7, "mean_absolute_difference_in_changes_between_members_as_percent_of_their_mean_size": 32.9}, "ωB97M(2) against ωB97M-V": {"on_each_member's_sign": {"agree": 21, "disagree": 0}, "on_each_pair's_order": {"agree": 152, "disagree": 0, "too_close_to_tell": 58}, "mean_difference": 6.51, "mean_absolute_difference_as_percent_of_the_mean_size": 1.7, "mean_absolute_difference_in_changes_between_members_as_percent_of_their_mean_size": 8.1}, "CCSD(T) against ωB97M-V": {"on_each_member's_sign": {"agree": 21, "disagree": 0}, "on_each_pair's_order": {"agree": 148, "disagree": 0, "too_close_to_tell": 62}, "mean_difference": 3.24, "mean_absolute_difference_as_percent_of_the_mean_size": 0.9, "mean_absolute_difference_in_changes_between_members_as_percent_of_their_mean_size": 12.5}}}, {"quantity": "the length of the bond that breaks, in Å", "methods_and_checks": ["Relaxed in PBE0-D3(BJ), in the DFT code. On 33 measured gas-phase bond lengths, PBE0-D3(BJ) is off by a mean of 0.009 Å (0.5%), and passes the marks that were set beforehand."], "members": [{"member": "GeCpCl3 (Z = Cp)", "PBE0-D3(BJ)": 2.138}, {"member": "GeMeCl3 (Z = Me)", "PBE0-D3(BJ)": 2.133}, {"member": "GeEtCl3 (Z = Et)", "PBE0-D3(BJ)": 2.137}, {"member": "Ge(CF3)Cl3 (Z = CF3, trifluoromethyl)", "PBE0-D3(BJ)": 2.115}, {"member": "Ge(SiH3)Cl3 (Z = SiH3, silyl)", "PBE0-D3(BJ)": 2.142}, {"member": "GeFCl3 (Z = F)", "PBE0-D3(BJ)": 2.103}, {"member": "GeCl4 (Z = Cl)", "PBE0-D3(BJ)": 2.113}, {"member": "GeCl3Br (Z = Br)", "PBE0-D3(BJ)": 2.117}, {"member": "GeCl3I (Z = I)", "PBE0-D3(BJ)": 2.122}, {"member": "GeCl3(NH2) (Z = NH2, amido)", "PBE0-D3(BJ)": 2.138}, {"member": "GeCl3(NMe2) (Z = NMe2, dimethylamido)", "PBE0-D3(BJ)": 2.145}, {"member": "GeCl3(NEtMe) (Z = NEtMe, ethylmethylamido)", "PBE0-D3(BJ)": 2.146}, {"member": "GeCl3(NEt2) (Z = NEt2, diethylamido)", "PBE0-D3(BJ)": 2.147}, {"member": "GeCl3(OH) (Z = OH, hydroxo)", "PBE0-D3(BJ)": 2.121}, {"member": "GeCl3(OMe) (Z = OMe, methoxo)", "PBE0-D3(BJ)": 2.124}, {"member": "GeCl3(OEt) (Z = OEt, ethoxo)", "PBE0-D3(BJ)": 2.125}, {"member": "GeCl3(OiPr) (Z = OiPr, isopropoxo)", "PBE0-D3(BJ)": 2.126}, {"member": "GeCl3(OtBu) (Z = OtBu, tert-butoxo)", "PBE0-D3(BJ)": 2.13}, {"member": "GeCl3(OSiH3) (Z = OSiH3, siloxo)", "PBE0-D3(BJ)": 2.12}, {"member": "GeCl3(acac) (Z = acac, acetylacetonato)", "PBE0-D3(BJ)": 2.186}, {"member": "GeCl3(Me-amd) (Z = Me-amd, N,N'-dimethylacetamidinato)", "PBE0-D3(BJ)": 2.199}]}]}